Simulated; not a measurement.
{"formula": "Tl2ZrBr6", "space_group": "R-3", "property": "effective masses", "method": {"name": "r²SCAN+rVV10 without spin–orbit coupling or phonons, as the bare bands' conductivity masses, averaged over each edge's carriers at 300 K", "program": "The DFT code and BoltzTraP2 26.3.1", "known_error": "In our tests against HSE06 with spin–orbit coupling, r²SCAN's mean masses were 8% off for the electrons of 12 semiconductors and 13% off for the holes of nine, which were mostly too light."}, "notes": ["A carrier's mass is the harmonic mean over directions.", "The distance to the next band is the least at one k-point, among the states within 0.1 eV of the edge.", "Spin–orbit coupling on its heavy atoms can change the masses markedly.", "Coordinates of k are in the reciprocal axes of the conventional cell.", "The remaining notes are on the crystal's structure and ground state.", "The gap of a halide in r²SCAN+rVV10 is typically 25 to 35% too narrow, by our tests."], "caution": "The crystal's structure or ground state is in some doubt; see the notes after the results.", "values": {"electron_mass_mₑ": 1.9, "electron_masses_by_direction_mₑ": {"in the ab plane": 2.1, "along c": 1.7}, "electron_density_of_states_mass_mₑ": 4.7, "effective_density_of_conduction_states_at_300_K_per_cm3": 2.6e+20, "conduction_bottom_at": "Γ", "distance_to_the_next_conduction_band_eV": 0.0, "hole_mass_mₑ": 2.1, "hole_masses_by_direction_mₑ": {"in the ab plane": 1.6, "along c": 4.8}, "hole_density_of_states_mass_mₑ": 5.9, "effective_density_of_valence_states_at_300_K_per_cm3": 3.6e+20, "valence_top_at": "near k = (0.07, 0.17, 0.38)", "distance_to_the_next_valence_band_eV": 0.1}, "structure": {"cell": {"a": 7.468, "c": 17.737}, "sites": [["Tl", "6c", 0, 0, 0.258], ["Zr", "3a", 0, 0, 0], ["Br", "18f", 0.0058, 0.4484, 0.751]], "relaxed_in": "r²SCAN+rVV10", "starting_structure": "a calculated one, made by putting other elements into a structure from the Materials Project or the Crystallography Open Database and relaxing it with the learned potential PET-OMat"}, "ground_state": {"method": "r²SCAN+rVV10", "program": "dft", "energy_above_hull_meV_per_atom": 5, "magnetic_order": "none"}, "notes_on_the_results": {"notes": ["Three bands meet at the conduction bottom, to within 5 meV.", "The remaining notes are on the crystal's structure and ground state.", "The crystal's relaxation moved far from the starting structure.", "The crystal's strongest bonds, judged by their lengths, formed layers before its relaxation, and now form a three-dimensional network.", "The crystal lies 5 meV per atom above another structure of this formula, one from Alexandria in space group P2_1/c."]}, "run_times": {"this_property": ["r²SCAN+rVV10 single point with band energies, 2 runs (9 atoms, 50 k-points): 4 s (bands at 1 k-point) and 8 s (bands at 40 k-points) on 4 vCPUs (AMD EPYC).", "r²SCAN+rVV10 single point with band energies, 4 runs (9 atoms, 50 k-points): from 8 s (bands at 262 k-points) to 12 s (bands at 272 k-points) on 16 vCPUs, summing to 40 s.", "BoltzTraP2, band interpolation and Boltzmann transport (9 atoms, 7 bands, 542 irreducible k-points): 5 s on 4 vCPUs (Intel Xeon).", "Together these used 12 vCPU-minutes."]}}